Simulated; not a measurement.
{"formula": "Sr2Ge", "space_group": "Fm-3m", "property": "effective masses", "method": {"name": "r²SCAN without spin–orbit coupling or phonons, as the bare bands' conductivity masses, averaged over each edge's carriers at 300 K", "program": "The DFT code and BoltzTraP2 26.3.1", "known_error": "In our tests against HSE06 with spin–orbit coupling, r²SCAN's mean masses were 8% off for the electrons of 12 semiconductors and 13% off for the holes of nine, which were mostly too light."}, "notes": ["The distance to the next band is the least at one k-point, among the states within 0.1 eV of the edge.", "Spin–orbit coupling splits a degenerate valence top, and in our tests on nine cubic crystals made the holes' density-of-states mass 1.8 times lighter."], "structure": {"cell": {"a": 7.646}, "sites": [["Sr", "8c", 0.25, 0.25, 0.25], ["Ge", "4a", 0, 0, 0]], "relaxed_in": "r²SCAN", "starting_structure": "a calculated one from the Alexandria database"}, "values": {"electron_mass_mₑ": 0.67, "electron_density_of_states_mass_mₑ": 1.4, "effective_density_of_conduction_states_at_300_K_per_cm3": 4e+19, "conduction_bottom_at": "X", "distance_to_the_next_conduction_band_eV": 1.34, "hole_mass_mₑ": 1.6, "hole_density_of_states_mass_mₑ": 5.5, "effective_density_of_valence_states_at_300_K_per_cm3": 3.2e+20, "valence_top_at": "X", "distance_to_the_next_valence_band_eV": 0.0}, "ground_state": {"method": "r²SCAN", "program": "dft", "energy_above_hull_meV_per_atom": 7, "magnetic_order": "none"}, "notes_on_the_results": {"notes": ["Two bands meet at the valence top, to within 5 meV.", "The remaining notes are on the crystal's structure and ground state.", "The crystal lies 7 meV per atom above another structure of this formula, a measured one (COD 1520914) in space group Pnma.", "At its size, the gap in r²SCAN is typically 20 to 40% too narrow, by our tests, and can be under half the real one."]}, "run_times": {"this_property": ["r²SCAN single point with band energies, 6 runs (3 atoms, 6×6×6 k-mesh): from 5 s (bands at 104 k-points) to 11 s (bands at 320 k-points) on 4 vCPUs (AMD EPYC), summing to 42 s.", "BoltzTraP2, band interpolation and Boltzmann transport (3 atoms, 3 bands, 288 irreducible k-points): 14 s on 4 vCPUs (Intel Xeon).", "Together these used 3.7 vCPU-minutes."]}}